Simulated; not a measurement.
{"formula": "Mn2Al3Si3O11(OH)3", "space_group": "P2_1/m", "property": "relaxed structure and ground state", "method": {"name": "r²SCAN+D4", "program": "dft", "in_general": "The crystal is relaxed with density functional theory in a plane-wave PAW code, using r²SCAN+D4, with spin. That is r²SCAN, a meta-GGA functional, with the D4 correction for dispersion forces. DFT starts from a learned potential's guess (PET-MAD or PET-OMat) where that lies near the starting structure, and from the starting structure too where the guess goes far. A few collinear magnetic orders are tried wherever a moment survives, and the relaxation keeps the starting symmetry unless such an order lowers it. All this is at 0 K, for perfectly ordered crystals, without zero-point energy, spin–orbit coupling or a Hubbard U. D4 adds an attraction between pairs of atoms, whose strength goes by their elements, their numbers of neighbours and their estimated charges, and a term for triples. For many elements the pairs' strength can change abruptly with the number of neighbours, which put steps of up to 40 meV per atom in the energies of their measured crystals as we scaled the cells. Such steps turned up with Be, Na, Mg, K, Ca, Cr, Mn, Fe, Co, Ni, Rb, Sr, Tc, Ru, Pd, In, Sn, Cs, Ba, Eu, Re, Os, Tl and Pb, though seldom with some of them. Smaller ones, of up to about 7 meV per atom, also turned up with some of the other elements, most often Mo and W.", "caveats": ["This is ideal sursassite. The mineral also holds some Ca, Mg and Fe."]}, "notes": ["The dispersion term of r²SCAN+D4 can change abruptly with an atom's number of neighbours. As we scaled measured crystals' cells, this put steps of up to 36 meV per atom in the energies of some with Mn. We didn't check this crystal or its elements' references for such a step. One could make its cell and energy wrong."], "values": {"volume_Å3_per_atom": 9.01, "density_g_per_cm3": 3.7, "formation_energy_eV_per_atom": -2.652, "band_gap_eV": 3.73, "least_direct_gap_eV": 3.73, "magnetic_order": "antiferromagnetic", "net_spin_moment_μB_per_formula_unit": 0.0, "largest_atomic_spin_moment_μB": 4.23}, "structure": {"cell": {"a": 8.614, "b": 5.731, "c": 9.653, "beta": 109.1}, "sites": [["Mn", "2e", 0.2458, 0.25, 0.3276], ["Mn", "2e", 0.3353, 0.25, 0.688], ["Al", "2a", 0, 0, 0], ["Al", "2b", 0.5, 0, 0], ["Al", "2c", 0, 0, 0.5], ["H", "2e", 0.0547, 0.25, 0.7332], ["H", "2e", 0.2088, 0.25, 0.9687], ["H", "2e", 0.4465, 0.25, 0.1766], ["Si", "2e", 0.6556, 0.25, 0.4878], ["Si", "2e", 0.7067, 0.25, 0.8056], ["Si", "2e", 0.8071, 0.25, 0.1945], ["O", "2e", 0.0592, 0.25, 0.6315], ["O", "2e", 0.0887, 0.25, 0.9238], ["O", "2e", 0.4117, 0.25, 0.0673], ["O", "2e", 0.4924, 0.25, 0.3502], ["O", "2e", 0.572, 0.25, 0.8936], ["O", "2e", 0.5895, 0.25, 0.6318], ["O", "2e", 0.9121, 0.25, 0.0817], ["O", "2e", 0.9506, 0.25, 0.3603], ["O", "4f", 0.1848, 0.5158, 0.1689], ["O", "4f", 0.2287, 0.5132, 0.5004], ["O", "4f", 0.309, 0.5216, 0.8318]], "relaxed_in": "r²SCAN+D4", "starting_structure": "a measured one from the Crystallography Open Database", "before_relaxation": {"space_group": "P2_1/m", "cell": {"a": 8.709, "b": 5.794, "c": 9.779, "beta": 108.95}, "sites": [["Mn", "2e", 0.2283, 0.25, 0.3252], ["Mn", "2e", 0.33, 0.25, 0.6869], ["Al", "2a", 0, 0, 0], ["Al", "2b", 0.5, 0, 0], ["Al", "2c", 0, 0, 0.5], ["H", "2e", 0.06, 0.25, 0.731], ["H", "2e", 0.2068, 0.25, 0.966], ["H", "2e", 0.44, 0.25, 0.176], ["Si", "2e", 0.6545, 0.25, 0.4941], ["Si", "2e", 0.7065, 0.25, 0.8067], ["Si", "2e", 0.8072, 0.25, 0.1917], ["O", "2e", 0.0627, 0.25, 0.631], ["O", "2e", 0.0879, 0.25, 0.9272], ["O", "2e", 0.4152, 0.25, 0.0706], ["O", "2e", 0.4888, 0.25, 0.3565], ["O", "2e", 0.5714, 0.25, 0.8935], ["O", "2e", 0.5893, 0.25, 0.6366], ["O", "2e", 0.9141, 0.25, 0.0807], ["O", "2e", 0.9487, 0.25, 0.3515], ["O", "4f", 0.1858, 0.5177, 0.1668], ["O", "4f", 0.2399, 0.5132, 0.4995], ["O", "4f", 0.3093, 0.5246, 0.837]]}}, "measured": ["The calculation began from the structure of COD 9013690 (Nagashima et al., American Mineralogist, 2009, doi:10.2138/am.2009.3223)."], "notes_on_the_results": {"notes": ["Relaxed Mn₂Al₃Si₃O₁₁(OH)₃: space group P2_1/m, 50 atoms in the primitive cell, 9.01 Å³ per atom, 3.70 g/cm³", "Neighbours: Mn1 has 6 O (5 at 2.06 to 2.29 and 1 at 2.66 Å) [MnO₆ octahedron, uneven bonds, angles 68 to 103°; 1 more O at 3.07 Å]. Mn2 has 7 O at 2.15 to 2.42 Å. Al1 and Al2 have 6 O at 1.84 to 1.98 Å [AlO₆ octahedron, angles 82 to 98°]. Al3 has 6 O (2 at 1.87, 2 at 1.92 and 2 at 1.97 Å) [AlO₆ octahedron, angles 82 to 98°]. H1 has 1 O at 1.00 Å, and faces 1 O at 1.77 Å (O–H···O 169°). H2 and H3 have 1 O at 0.98 to 1.00 Å, and face 1 O at 1.59 to 1.69 Å (O–H···O 173 to 177°). Si1, Si2 and Si3 have 4 O at 1.59 to 1.67 Å [SiO₄ tetrahedron, angles 103 to 114°]. O1 has 1 H at 1.00 Å, 2 Al at 1.87 Å (Al–O–Al 100°) and 1 Mn at 2.26 Å. O2 and O3 have 1 H at 0.98 to 1.00 Å and 2 Al at 1.84 to 1.88 Å (Al–O–Al 99 to 102°). O4 has 1 Si at 1.59 Å and 1 Mn at 2.06 Å (Si–O–Mn 133°). O5 has 1 Si at 1.65 Å, 2 Al at 1.98 Å and 1 Mn at 2.33 Å. O6 has 2 Si at 1.65 and 1.67 Å (126° apart) and 1 Mn at 2.42 Å. O7 has 1 Si at 1.63 Å and 2 Al at 1.91 Å. O8 has 1 Si at 1.67 Å, 2 Al at 1.92 Å and 1 Mn at 2.66 Å. O9 and O11 have 1 Si at 1.61 to 1.62 Å, 1 Al at 1.87 to 1.90 Å (Si–O–Al 117 to 120°) and 1 Mn at 2.10 to 2.15 Å. O10 has 1 Si at 1.67 Å, 1 Al at 1.97 Å (Si–O–Al 127°) and 2 Mn at 2.29 and 2.30 Å. The shortest Al–Al distance is 2.87 Å, Si–Si 2.95 Å, Al–Si 2.98 Å, Mn–Si 3.02 Å, Mn–Al 3.20 Å and Mn–Mn 3.31 Å.", "Formation energy: −2.652 eV per atom, from antiferromagnetic δ-Mn (space group Im-3m, not its usual form), fcc Al (space group Fm-3m), H₂ molecules, Si (space group Fd-3m) and O₂ molecules.", "Magnetism: antiferromagnetic, with no net moment. Spins are opposed in all of the Mn1–Mn2 pairs at 3.31 Å and in half at 4.65 Å. The moments within atomic spheres, whose radii are about 0.4 of each atom's shortest bond and so grow with it, are Mn1 ±4.13, Mn2 ±4.23, O4 ±0.04 μB.", "This is the lowest state found from 22 collinear starts. On the structure relaxed from parallel spins, rougher runs with fewer k-points give the states these energies in meV per Mn, by the share of Mn1–Mn2 pairs that are opposed: this order (all at 3.31 Å, half at 4.65 Å, half at 5.73 Å and all at 6.47 Å), −5.7; all at 3.31 Å, half at 4.65 Å, half at 5.73 Å and none at 6.47 Å, −5.7; all at 3.31 Å, none at 4.65 Å, none at 5.73 Å and all at 6.47 Å, −4.7; all at 3.31 Å, all at 4.65 Å, none at 5.73 Å and none at 6.47 Å, −4.4; parallel, 0. With the full k-points, and relaxed only where that promised a gain, this state lies 5.7 meV per Mn below parallel spins. Relaxing this order promised next to no gain, so its structure is the one to which the parallel start relaxed. The list leaves out further states, from −4.3 up.", "Band gap (r²SCAN+D4): 3.73 eV, direct. That is in the zone of the magnetic cell, which is twice as large as the crystal's primitive cell and folds its bands."]}, "run_times": {"this_calculation": ["The learned potential PET-OMat, first guess at the structure, which DFT may not use (50 atoms): 17 s on 4 vCPUs (AMD EPYC).", "r²SCAN+D4 single point, 29 runs (spin-polarised): from 9 s (50 atoms, 18 k-points, light settings) to 65 s (100 atoms, 48 k-points) on 16 vCPUs, summing to 9.9 min.", "r²SCAN+D4 relaxation (50 atoms, 24 k-points, spin-polarised, 6 steps): 26 s on 16 vCPUs (Intel Xeon).", "r²SCAN+D4 single point with band energies, 2 runs (100 atoms, 48 k-points, spin-polarised): 3.5 min (bands at 80 k-points) and 3.8 min (bands at 25 k-points) on 16 vCPUs.", "Together these used 4.7 vCPU-hours."]}}